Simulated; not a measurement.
{"formula": "FeSiO3", "space_group": "Pbca", "property": "the elastic constants, and the bulk, shear and Young's moduli, in a hybrid", "method": {"name": "small strains in a hybrid, starting from the crystal as relaxed in r²SCANh", "program": "dft", "run_in": "r²SCANh", "as_run": ["The DFT code strained the relaxed crystal in r²SCANh. Its stresses aren't corrected for its coarse k-mesh, since we make no such correction for a magnetic insulator."], "by_quantity": ["bulk modulus: r²SCANh, Hill's mean"], "in_general": "The crystal is strained slightly along each independent direction, in the hybrid that relaxed it and its own magnetic order. Each cell's atoms are relaxed on a coarse k-mesh, and r²SCAN's change of stress on a fine one corrects for that, except in a magnetic or correlated insulator, or where a strain nearly closes r²SCAN's gap. The moduli are Hill's means at 0 K. The DFT code relaxes the crystal and each strained cell's atoms, and gives the stresses. Our own scripts combine them and fit the constants."}, "notes": ["The DFT code strained the relaxed crystal in r²SCANh. Its stresses aren't corrected for its coarse k-mesh, since we make no such correction for a magnetic insulator."], "structure": {"cell": {"a": 5.238, "b": 18.42, "c": 9.044}, "sites": [["Fe", "8c", 0.126, 0.1248, 0.1556], ["Fe", "8c", 0.1256, 0.1226, 0.5095], ["Si", "8c", 0.0521, 0.7254, 0.6607], ["Si", "8c", 0.2164, 0.026, 0.8334], ["O", "8c", 0.0415, 0.6873, 0.1584], ["O", "8c", 0.0582, 0.6853, 0.5031], ["O", "8c", 0.0787, 0.5518, 0.7038], ["O", "8c", 0.1795, 0.196, 0.7344], ["O", "8c", 0.1908, 0.5655, 0.9814], ["O", "8c", 0.2186, 0.5621, 0.3325]], "relaxed_in": "r²SCANh", "starting_structure": "a measured one from the Crystallography Open Database"}, "values": {"bulk_modulus_in_GPa": 92, "shear_modulus_in_GPa": 55, "Young's_modulus_in_GPa": 138}, "notes_on_the_results": {"notes": ["Elastic constants in GPa (atoms relaxed under strains of about 1%, x along a and y in the plane of a and b): C₁₁ = 154, C₁₂ = 63.5, C₁₃ = 36.4, C₂₂ = 197, C₂₃ = 86.5, C₃₃ = 137, C₄₄ = 54.1, C₅₅ = 65.9, C₆₆ = 62.2.", "A polycrystal, by Hill's mean: bulk modulus 92.4 GPa, shear modulus 55.2 GPa, Young's modulus 138 GPa, Poisson's ratio 0.25."]}, "run_times": {"this_calculation": ["r²SCANh relaxation in a fixed cell for the elastic constants, 7 runs (80 atoms, 4 k-points, spin-polarised): from 3.0 min to 4.5 min (both of those: 7 steps) on 32 vCPUs (AMD EPYC), summing to 25 min."]}}